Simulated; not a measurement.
{"material": "amorphous SiO₂/largely crystalline HfO₂ with an oxide layer of 75% Sc and 25% V", "family": "dipole layers between amorphous silica and largely crystalline hafnia", "design": {"dopant": "V", "codopant": "Sc", "share": 75}, "added_cations_1e14_per_cm2": {"Sc": 5.44, "V": 1.81}, "method": "Learned potentials made this structure. NEP89 quenched the two films, and PET-MAD relaxed them, and then, with every mass set to 25 u, melted the middle of the stack at 5000 K, held it at 3200 K for 4.5 ps, cooled it to 1400 K in 9 ps and then to 100 K, and relaxed it. r²SCAN at 500 eV (PAW, Γ point, dipole correction) then relaxed it for up to 12 steps, towards 0.12 eV/Å. Atoms tagged 0 stayed where the potentials put them, and those tagged 2 moved as one body. The undoped stacks' and crystalline oxides' values were calculated beforehand in the DFT code, with the same PAW files. A threshold shift is the vacuum step of a blank, which is the same stack with a layer of HfO₂, less this stack's.", "check_against_measurements": "This method missed its check: for six elements, differences between mean shifts were 0.32 V off, where 0.25 was allowed and predicting no change gives 0.44. That supports a large change's direction, and not its size. The other quantities are unchecked. Measured with Sc alone, in other stacks: −0.05 V for a whole film of its oxide, with fixed charge taken out (Adachi et al., ECS Transactions 11(4), 157, 2007). No measured shift was compared for V.", "limits": "There is no silicon channel, gate metal or fixed charge, and the layer was put at the interface by hand. The potentials have no explicit long-range electrostatics. PET-MAD's energies favour large dipoles more than r²SCAN's do, so it probably exaggerates differences between layers. The slab's free faces can set its gap. The melt's height is fixed by an assumed volume for each oxide, which the added thickness mostly repeats.", "note": "This is one small glass. Its step scatters from glass to glass by 0.6 to 1.2 V, depending on the layer, so only the mean of many is a prediction. A state's shares are as the DFT code divides it among the atoms, and another division would give other shares.", "zero_of_the_shifts": "The blank only adds HfO₂ to HfO₂, which should shift nothing, yet its vacuum step lies 0.26 ± 0.05 V from that of the stack with no layer, for an unknown cause. So the zero of these shifts is unsure by about that much, and those from the blank were mostly more negative than the measured ones. This layer's mean shift is negative from the blank and positive from the stack with no layer, so the calculation doesn't show which way it moves a threshold.", "threshold_shift_of_all_cells_V": {"mean": -0.195, "standard_error": 0.083, "cells": 126, "mean_from_the_stack_with_no_layer": 0.074}, "r2SCAN": {"vacuum_step_hafnia_less_silica_eV": -2.129, "slab_gap_eV": 2.791, "highest_filled_state_shares": {"O": 0.96, "Si": 0.0, "Hf": 0.04, "Sc": 0.0, "V": 0.0}, "lowest_empty_state_shares": {"O": 0.28, "Si": 0.0, "Hf": 0.04, "Sc": 0.01, "V": 0.67}, "threshold_shift_V": 0.536, "largest_force_left_eV_per_angstrom": 0.108, "dopants": {"Sc": {"effective_coordination_number": 4.71, "oxygen_bond_angstrom": 2.065, "share_of_its_oxygens_on_Si": 0.32, "share_of_its_oxygens_on_Hf": 0.68}, "V": {"effective_coordination_number": 3.88, "oxygen_bond_angstrom": 1.705, "share_of_its_oxygens_on_Si": 0.12, "share_of_its_oxygens_on_Hf": 0.62}}, "Si_O_Si_bridges": 43, "oxygens_on_one_Si": 10, "O_O_bonds": 0}, "structure_from_the_learned_potentials": {"cell_angstrom": [10.5, 10.5, 29.0], "elements": "O O O Si O Si O Si O O O Si Si O Si O Si O O Si O O O Si Si O O O Si Si O Si O Si O Si O Si O Si O O Si O Si O O O O Si O O O O O O O O O O Si O Si O Si O O O O O Si O O O O O Hf O Hf Hf Hf Hf O O O O Hf O O Hf O O Hf O O Hf O O Hf O O O Hf O O O O Hf O Hf Hf O O O Hf O Hf O Hf O Hf O O Hf O O O O O O O O O O Hf Hf O Hf O Hf O O Hf O O O O Sc V O O Sc O V Sc O Sc O O O O Sc O Sc O O", "tags": "0001011001011100000101101101110001101010100110110100101011000011010100011111211122112121222222122211211121212212221112121112222121121121221221121111111111111111111111", "positions_angstrom": [[5.747, 2.725, 7.612], [1.735, 3.892, 5.643], [0.318, 4.396, 7.79], [6.146, 3.082, 9.105], [6.294, 5.914, 7.472], [4.614, 0.684, 10.09], [2.031, 4.267, 9.771], [0.259, 4.372, 6.162], [9.318, 0.576, 5.381], [6.84, 8.244, 12.236], [5.131, 6.697, 5.376], [8.428, 8.482, 12.189], [0.672, 5.05, 9.258], [6.851, 5.838, 18.818], [8.843, 1.992, 6.042], [10.344, 5.91, 5.759], [7.461, 5.685, 8.574], [9.013, 8.357, 6.021], [1.593, 8.544, 7.745], [10.14, 10.307, 10.959], [6.5, 4.325, 5.421], [5.015, 10.062, 11.226], [0.327, 0.246, 12.335], [5.953, 2.95, 6.023], [1.417, 8.197, 9.303], [3.819, 6.085, 9.569], [3.918, 0.04, 8.608], [9.936, 4.909, 10.336], [8.804, 5.798, 11.111], [4.163, 7.611, 9.29], [9.634, 3.344, 5.552], [9.035, 6.769, 6.223], [1.346, 0.962, 8.414], [3.56, 4.664, 10.209], [3.526, 1.633, 10.825], [6.416, 5.857, 5.842], [0.492, 9.178, 10.169], [2.049, 9.017, 6.263], [6.007, 1.599, 9.821], [10.226, 0.905, 8.444], [5.545, 7.979, 9.984], [4.352, 7.884, 7.715], [3.193, 3.701, 6.371], [0.948, 6.648, 9.274], [5.42, 8.498, 11.525], [0.735, 9.336, 5.405], [2.893, 8.373, 9.945], [4.43, 7.545, 12.381], [9.304, 1.963, 7.61], [7.644, 4.924, 13.936], [8.743, 6.346, 7.796], [9.842, 10.011, 7.718], [3.562, 4.58, 11.862], [4.4, 3.028, 5.458], [8.667, 9.728, 11.208], [3.531, 5.275, 6.852], [4.918, 3.896, 9.777], [2.814, 8.353, 17.228], [7.236, 1.981, 5.706], [2.794, 10.474, 6.37], [9.833, 9.723, 6.118], [7.792, 6.409, 5.268], [0.693, 1.214, 13.571], [8.256, 5.924, 15.115], [3.943, 6.858, 6.478], [9.869, 1.073, 9.994], [7.516, 4.09, 8.891], [9.321, 7.222, 11.644], [2.828, 7.73, 5.665], [3.059, 2.506, 7.493], [2.815, 0.906, 7.723], [8.282, 5.02, 12.455], [0.754, 0.553, 17.943], [4.173, 9.379, 14.838], [1.514, 5.204, 19.254], [7.462, 9.786, 18.676], [0.48, 5.605, 23.302], [1.91, 0.381, 14.368], [9.501, 9.932, 18.004], [8.604, 2.074, 15.844], [2.231, 8.269, 22.197], [7.479, 5.606, 23.302], [10.008, 1.493, 14.614], [5.569, 8.31, 20.073], [7.48, 6.858, 21.718], [3.786, 3.948, 14.9], [9.229, 8.269, 22.2], [6.2, 2.857, 19.687], [7.478, 4.134, 21.914], [5.726, 3.018, 22.204], [0.478, 9.384, 21.914], [9.228, 4.458, 23.729], [7.481, 0.353, 23.308], [7.477, 1.607, 21.726], [3.886, 3.392, 17.782], [0.479, 0.352, 23.308], [5.734, 9.706, 23.729], [2.229, 4.456, 23.732], [4.598, 7.772, 16.165], [0.304, 8.213, 18.072], [7.482, 9.387, 21.911], [4.41, 5.97, 17.414], [8.201, 5.434, 17.221], [1.608, 2.486, 19.624], [5.724, 1.65, 23.68], [1.478, 3.331, 17.039], [2.228, 6.898, 23.67], [0.5, 6.831, 19.645], [5.729, 6.901, 23.672], [3.978, 5.605, 23.3], [5.504, 4.341, 18.483], [3.976, 4.132, 21.912], [9.227, 9.704, 23.732], [9.231, 1.648, 23.68], [2.513, 1.788, 17.884], [9.24, 7.998, 20.103], [7.4, 7.76, 19.355], [2.227, 1.646, 23.683], [7.888, 1.578, 19.636], [5.727, 4.46, 23.726], [2.953, 4.832, 16.457], [9.241, 2.98, 19.999], [8.295, 7.51, 17.46], [2.227, 3.015, 22.207], [0.479, 6.857, 21.717], [3.98, 6.858, 21.716], [2.232, 9.703, 23.727], [3.06, 0.263, 19.27], [9.232, 6.899, 23.674], [8.62, 10.017, 16.194], [6.547, 4.096, 16.852], [0.479, 1.605, 21.725], [2.124, 8.152, 20.044], [1.412, 2.541, 13.038], [9.227, 3.018, 22.206], [3.801, 8.968, 19.191], [3.976, 1.606, 21.725], [5.732, 8.269, 22.198], [8.914, 8.792, 13.655], [3.981, 0.353, 23.307], [3.984, 9.385, 21.913], [1.222, 6.028, 16.565], [0.203, 3.814, 18.627], [0.479, 4.132, 21.915], [8.52, 1.438, 17.774], [6.619, 1.421, 15.792], [7.572, 6.209, 10.103], [0.973, 0.553, 20.05], [1.247, 7.725, 16.667], [9.507, 0.242, 19.901], [4.452, 1.588, 13.833], [4.238, 5.871, 13.348], [7.729, 3.38, 14.483], [3.568, 0.429, 14.814], [5.653, 3.092, 15.076], [6.465, 8.312, 15.631], [6.628, 10.101, 16.727], [3.694, 0.99, 16.409], [9.588, 5.556, 18.744], [3.423, 6.539, 15.054], [5.058, 9.154, 17.63], [8.514, 8.11, 15.35], [0.383, 8.385, 15.46], [3.232, 2.622, 12.464], [6.013, 5.05, 13.893], [9.309, 3.744, 16.926]]}, "structure_after_r2SCAN": {"cell_angstrom": [10.5, 10.5, 29.0], "elements": "O O O Si O Si O Si O O O Si Si O Si O Si O O Si O O O Si Si O O O Si Si O Si O Si O Si O Si O Si O O Si O Si O O O O Si O O O O O O O O O O Si O Si O Si O O O O O Si O O O O O Hf O Hf Hf Hf Hf O O O O Hf O O Hf O O Hf O O Hf O O Hf O O O Hf O O O O Hf O Hf Hf O O O Hf O Hf O Hf O Hf O O Hf O O O O O O O O O O Hf Hf O Hf O Hf O O Hf O O O O Sc V O O Sc O V Sc O Sc O O O O Sc O Sc O O", "tags": "0001011001011100000101101101110001101010100110110100101011000011010100011111211122112121222222122211211121212212221112121112222121121121221221121111111111111111111111", "positions_angstrom": [[5.747, 2.725, 7.612], [1.735, 3.892, 5.643], [0.318, 4.396, 7.79], [6.16, 3.077, 9.098], [6.294, 5.914, 7.472], [4.633, 0.685, 10.081], [2.054, 4.276, 9.757], [0.259, 4.372, 6.162], [9.318, 0.576, 5.381], [6.879, 8.253, 12.216], [5.131, 6.697, 5.376], [8.46, 8.504, 12.147], [0.695, 5.055, 9.244], [7.031, 5.863, 18.782], [8.843, 1.992, 6.042], [10.344, 5.91, 5.759], [7.461, 5.685, 8.574], [9.013, 8.357, 6.021], [1.593, 8.544, 7.745], [10.161, 10.328, 10.946], [6.5, 4.325, 5.421], [5.042, 10.061, 11.217], [0.347, 0.278, 12.318], [5.953, 2.95, 6.023], [1.434, 8.203, 9.304], [3.85, 6.089, 9.579], [3.918, 0.04, 8.608], [9.959, 4.915, 10.317], [8.84, 5.818, 11.079], [4.176, 7.615, 9.288], [9.634, 3.344, 5.552], [9.035, 6.769, 6.223], [1.346, 0.962, 8.414], [3.582, 4.661, 10.192], [3.576, 1.642, 10.85], [6.416, 5.857, 5.842], [0.513, 9.191, 10.17], [2.049, 9.017, 6.263], [6.028, 1.593, 9.81], [10.226, 0.905, 8.444], [5.568, 7.991, 9.963], [4.352, 7.884, 7.715], [3.193, 3.701, 6.371], [0.97, 6.652, 9.274], [5.459, 8.502, 11.505], [0.735, 9.336, 5.405], [2.91, 8.377, 9.947], [4.484, 7.533, 12.359], [9.304, 1.963, 7.61], [7.758, 4.943, 13.923], [8.743, 6.346, 7.796], [9.842, 10.011, 7.718], [3.621, 4.568, 11.843], [4.4, 3.028, 5.458], [8.681, 9.758, 11.175], [3.531, 5.275, 6.852], [4.935, 3.892, 9.761], [3.02, 8.338, 17.151], [7.236, 1.981, 5.706], [2.794, 10.474, 6.37], [9.833, 9.723, 6.118], [7.792, 6.409, 5.268], [0.828, 1.23, 13.519], [8.422, 5.92, 15.083], [3.943, 6.858, 6.478], [9.888, 1.097, 9.992], [7.516, 4.09, 8.891], [9.352, 7.25, 11.592], [2.828, 7.73, 5.665], [3.059, 2.506, 7.493], [2.815, 0.906, 7.723], [8.355, 5.044, 12.434], [0.994, 0.516, 17.906], [4.374, 9.343, 14.748], [1.727, 5.256, 19.193], [7.655, 9.862, 18.611], [0.682, 5.684, 23.202], [2.119, 0.383, 14.187], [9.719, 9.934, 17.968], [8.799, 2.133, 15.819], [2.434, 8.349, 22.098], [7.681, 5.685, 23.202], [10.222, 1.491, 14.655], [5.765, 8.369, 19.988], [7.683, 6.937, 21.619], [3.92, 3.927, 14.785], [9.432, 8.348, 22.1], [6.397, 2.892, 19.614], [7.68, 4.213, 21.814], [5.929, 3.097, 22.104], [0.681, 9.464, 21.815], [9.43, 4.537, 23.63], [7.683, 0.433, 23.208], [7.68, 1.686, 21.627], [4.128, 3.359, 17.625], [0.682, 0.432, 23.209], [5.936, 9.786, 23.63], [2.432, 4.535, 23.632], [4.797, 7.739, 16.095], [0.502, 8.188, 17.9], [7.684, 9.466, 21.811], [4.603, 5.948, 17.33], [8.389, 5.459, 17.191], [1.816, 2.519, 19.544], [5.927, 1.729, 23.581], [1.676, 3.336, 16.989], [2.43, 6.977, 23.57], [0.705, 6.891, 19.536], [5.932, 6.98, 23.572], [4.18, 5.685, 23.2], [5.687, 4.374, 18.407], [4.178, 4.212, 21.812], [9.43, 9.784, 23.633], [9.433, 1.727, 23.581], [2.731, 1.795, 17.81], [9.452, 8.095, 19.979], [7.588, 7.796, 19.284], [2.429, 1.725, 23.583], [8.096, 1.599, 19.544], [5.929, 4.539, 23.626], [3.129, 4.815, 16.363], [9.445, 3.022, 19.918], [8.462, 7.53, 17.412], [2.43, 3.094, 22.107], [0.681, 6.936, 21.617], [4.182, 6.937, 21.617], [2.434, 9.783, 23.628], [3.325, 0.314, 19.188], [9.434, 6.978, 23.574], [8.824, 9.973, 16.167], [6.771, 4.102, 16.817], [0.681, 1.685, 21.625], [2.286, 8.261, 19.946], [1.487, 2.588, 12.992], [9.43, 3.097, 22.106], [3.999, 9.001, 19.09], [4.179, 1.686, 21.625], [5.934, 8.349, 22.098], [8.981, 8.826, 13.599], [4.184, 0.432, 23.208], [4.186, 9.465, 21.814], [1.387, 5.994, 16.488], [0.413, 3.859, 18.568], [0.682, 4.212, 21.815], [8.848, 1.47, 17.717], [6.815, 1.444, 15.813], [7.576, 6.204, 10.106], [1.19, 0.581, 19.988], [1.471, 7.692, 16.512], [9.719, 0.288, 19.852], [4.669, 1.572, 13.793], [4.332, 5.847, 13.304], [7.87, 3.391, 14.442], [3.761, 0.389, 14.708], [5.821, 3.073, 15.052], [6.659, 8.273, 15.558], [6.833, 10.074, 16.648], [3.828, 0.94, 16.308], [9.782, 5.596, 18.706], [3.547, 6.535, 15.023], [5.278, 9.122, 17.545], [8.713, 8.092, 15.294], [0.6, 8.32, 15.293], [3.338, 2.633, 12.498], [6.132, 5.08, 13.924], [9.518, 3.8, 16.861]]}, "run_times": ["melt and quench of 2 cells with the learned potential PET-MAD, 64 runs (166 atoms): 2,687 to 6,491 s each on 4 vCPUs (AMD EPYC, Intel Xeon).", "r²SCAN relaxation, 128 runs (166 atoms): 112 to 1,077 s each on 16 vCPUs (AMD EPYC, Intel Xeon).", "HSE06 single point, 4 runs (166 atoms): 555 to 1,062 s each on 16 vCPUs (AMD EPYC, Intel Xeon)."]}